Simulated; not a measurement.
{"formula": "CaLaN4", "space_group": "C2", "property": "electric field gradients and quadrupole couplings", "method": {"name": "r²SCAN", "program": "dft", "known_error": "In our tests on 74 crystals, 83 quadrupole couplings of various elements lay typically 10% from the measured ones, and within 25% four times in five, though small ones can be far off."}, "notes": ["The gradients are for atoms at rest. Vzz is the tensor's principal value of largest size. A coupling is the size of eQVzz/h, for the isotope's tabulated quadrupole moment Q (Stone, IAEA, INDC(NDS)-0833, 2021). A site's number counts its element's sites in the structure's order."], "caution": "Some of these results are doubtful; see the notes after them.", "structure": {"cell": {"a": 6.523, "b": 4.053, "c": 6.503, "beta": 103.42}, "sites": [["Ca", "2a", 0, 0, 0], ["La", "2b", 0, 0.4228, 0.5], ["N", "4c", 0.2007, 0.5863, 0.1911], ["N", "4c", 0.1978, 0.8526, 0.7048]], "relaxed_in": "r²SCAN", "starting_structure": "a calculated one from the Open Quantum Materials Database"}, "values": {"sites": {"Ca": {"Vzz_1e21_V_per_m2": 1.64, "asymmetry": 0.03, "isotope": "43Ca", "quadrupole_coupling_size_MHz": 1.62, "highest_NQR_line_MHz": 0.347}, "La": {"Vzz_1e21_V_per_m2": 7.85, "asymmetry": 0.45, "isotope": "139La", "quadrupole_coupling_size_MHz": 39.1, "highest_NQR_line_MHz": 8.2}, "N1": {"Vzz_1e21_V_per_m2": -1.47, "asymmetry": 0.51, "Vzz_axis": "at 85° to its shortest bond (to N)", "isotope": "14N", "quadrupole_coupling_size_MHz": 0.727, "highest_NQR_line_MHz": 0.639}, "N2": {"Vzz_1e21_V_per_m2": 1.04, "asymmetry": 0.99, "isotope": "14N", "quadrupole_coupling_size_MHz": 0.512, "highest_NQR_line_MHz": 0.511}}}, "ground_state": {"method": "r²SCAN", "program": "dft", "energy_above_hull_meV_per_atom": 28, "magnetic_order": "none"}, "notes_on_the_results": {"notes": ["By Löwdin's projections, N1's p orbital along the axis of Vzz holds 1.35 electrons, and the two across it 1.24 each on average; N2's p orbital along the axis of Vzz holds 1.28 electrons, and the two across it 1.26 each on average. These counts move charge from anions to cations, so they compare only between sites with like neighbours, and to about 0.03 electron. In our tests an imbalance of under 0.2 electron followed the gradient poorly.", "At Ca and La, a coarser mesh of k-points may change the gradient by up to a quarter, or by 0.04 × 10²¹ V/m² where it is small.", "Where the asymmetry is near 1, Vzz's sign and axis say little."]}, "run_times": {"this_property": ["r²SCAN single point with electric field gradients, 2 runs (6 atoms): 17 s (2,312 k-points) and 29 s (4,851 k-points) on 16 vCPUs (AMD EPYC).", "r²SCAN single point (6 atoms, 1,176 k-points): 42 s on 4 vCPUs (AMD EPYC).", "Together these used 15 vCPU-minutes."]}}